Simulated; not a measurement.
{"formula": "SrRuZnGa2", "space_group": "P4/mmm", "property": "optical response and colour of a metal", "method": {"name": "r²SCAN", "program": "dft", "known_error": "In our tests on 21 metals, its reflectance near 633 nm missed the measured one by 4 percentage points in the median, but by 19 to 28 in copper, TiN and AuAl₂, and in an earlier test by 38 in VN."}, "notes": ["The spectrum is that of independent particles, without local fields or spin–orbit coupling. The free electrons' damping isn't calculated, but taken as 0.1 eV. The transitions between bands are smeared by 0.1 eV, and their lifetimes, which would smooth peaks and dips, are left out.", "A reflectance is a flat surface's at normal incidence, and the colour is that of its mirror reflection in daylight. They and ε are means over polarisations. The film is free-standing and has that mean ε, and the sunlight is AM1.5G. The sphere is far smaller than the wavelength, and a value for a range is a mean over photon energy.", "The lowest plasmon is taken as the first energy at which ε₁ rises through zero with an ε₂ under 2, or under 5 if that zero is sharp. The strongest peak of energy loss can lie far higher."], "structure": {"cell": {"a": 4.748, "c": 4.871}, "sites": [["Sr", "1a", 0, 0, 0], ["Ru", "1d", 0.5, 0.5, 0.5], ["Zn", "1c", 0.5, 0.5, 0], ["Ga", "2e", 0, 0.5, 0.5]], "relaxed_in": "r²SCAN", "starting_structure": "a calculated one from the Alexandria database"}, "values": {"unscreened_plasma_energy_of_free_electrons_eV": 3.07, "least_unscreened_plasma_energy_over_polarisations_eV": 2.94, "polarisation_of_plasmon_and_onset": "none, as they are those of the mean ε", "lowest_plasmon_eV": 0.81, "interband_onset_eV": null, "width_of_clear_window_above_plasmon_eV": 0.14, "reflectance_percent": {"450 nm": 45, "550 nm": 40, "633 nm": 38, "650 nm": 38}, "permittivity_at_633_nm": {"ε1": 13, "ε2": 8.7}, "interband_ε2": {"0.5 eV": 0.71, "0.75 eV": 0.72, "1 eV": 1.2, "1.25 eV": 2.9, "1.5 eV": 5.1, "2 eV": 8.9, "3 eV": 15, "5 eV": 8.6}, "colour_CIELAB": {"L*": 69, "a*": 0, "b*": -6, "C*": 6}, "sunlight_absorbed_by_an_opaque_piece_percent": 62, "daylight_through_a_10_nm_film_percent": 34, "width_of_hyperbolic_range_eV": 0.0, "absorption_of_a_small_sphere_in_water_um2_per_um3": {"400 to 700 nm": 8.8, "700 to 1350 nm": 2.5}, "mean_interband_ε2_from_800_to_2500_nm": 2.1}, "ground_state": {"method": "r²SCAN", "program": "dft", "energy_above_hull_meV_per_atom": 0, "magnetic_order": "none"}, "notes_on_the_results": {"notes": ["The free electrons' plasma energy is 3.07 eV (3.1 across c and 2.9 along c). With the transitions between bands, the lowest plasmon lies at 0.81 eV, where the mean ε₁ rises through zero and ε₂, with the free electrons' part, is 2.5. With such a loss a zero counts only if its width is under a fifth of its energy, and this one's width is 0.13 eV, which depends on the assumed damping. By axis, the lowest plasmons are: 0.79 eV across c and 0.85 eV along c.", "Up to 8 eV, the mean ε₂ of the transitions between bands has local peaks of 17 at 2.8 eV and 17 at 4.0 eV. It is already over 1 at 0.3 eV, the lowest energy that is looked at, so no onset is given. But it falls under 1 higher up. Counting only energies below 5 eV, it stays there longest from 0.35 eV, and that stretch ends at 0.95 eV. It stays under 1 from the plasmon up to 0.95 eV, which is a clear window of 0.14 eV.", "At 633 nm, depending on the polarisation, it reflects 39% across c and 36% along c, a contrast of 2 points by the unrounded values.", "Between 0.5 and 5 eV, a small sphere of it in water absorbs with its most prominent peak at 0.75 eV, where its cross-section for each volume is 25 μm² per μm³ and ε is −3.8 + 2.2i for the polarisation that absorbs most. By 5 eV that cross-section has risen further, to 60. The sphere's plasmon needs ε₁ near −3.5 and a small ε₂.", "From 4.03 eV to 4.15 eV, ε₁ is negative for one polarisation and positive for another, and that is the widest of several such stretches. But to count as hyperbolic it has to be larger in size than ε₂ in both, and no such range is 0.05 eV wide. Within that stretch it comes nearest at 4.07 eV, where ε is 2.1 + 17i across c and −1.9 + 17i along c."]}, "run_times": {"this_property": ["r²SCAN single point with independent-particle optics (5 atoms, 588 k-points, 294-point k-mesh for the optics, 75 bands, k·p interpolation between the k-points): 33 s on 4 vCPUs (AMD EPYC)."]}}